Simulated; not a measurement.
{"formula": "Ba5AuP2O", "space_group": "Cmc2_1", "property": "magnetic moments under pressure", "method": {"name": "r²SCAN+rVV10, from cells of slightly less and more volume with the shape and atoms relaxed, at 0 K", "program": "dft", "known_error": "In our tests of r²SCAN on three strongly magnetic metals, the net moment's fall with pressure was within 12% of the measured one in two of them, but three times too small in YFe₂, and in 29 crystals whose d ln m/d ln V was 1 or more, another meta-GGA found no magnetic order in half, and typically differed by a factor of two in the rest."}, "notes": ["The values leave out spin–orbit coupling.", "The remaining notes are on the crystal's structure and ground state.", "r²SCAN+rVV10 can give a metal moments that are too large, or that the real one lacks, and can choose the wrong order."], "caution": "Some of these results are doubtful; see the notes after them.", "values": {"log_moment_slope_with_log_volume": null, "hydrostatic_bulk_modulus_GPa": 32.1}, "structure": {"cell": {"a": 4.968, "b": 18.325, "c": 12.112}, "sites": [["Ba", "4a", 0, 0.0001, 0], ["Ba", "4a", 0, 0.2575, 0.2355], ["Ba", "4a", 0, 0.3534, 0.5437], ["Ba", "4a", 0, 0.3545, 0.9152], ["Ba", "4a", 0, 0.4606, 0.2577], ["Au", "4a", 0, 0.1614, 0.6157], ["P", "4a", 0, 0.0857, 0.2412], ["P", "4a", 0, 0.1707, 0.8701], ["O", "4a", 0, 0.5122, 0.9623]], "relaxed_in": "r²SCAN+rVV10", "starting_structure": "a calculated one from the Alexandria database"}, "ground_state": {"method": "r²SCAN+rVV10", "program": "dft", "energy_above_hull_meV_per_atom": 65, "magnetic_order": "ferromagnetic", "kind_of_order_is_decided_in_this_method": false}, "notes_on_the_results": {"notes": ["With 2% less and more volume (steps of 0.02 in ln V), and the shape and atoms relaxed, in the same magnetic order, the pressure changes by +0.68 and −0.60 GPa, which is a bulk modulus of 32.1 GPa. Each 1% of volume changes a by 0.02%, b by 0.38% and c by 0.61%.", "The integral of the spin density's size, which is 0.09 μB per atom, changes by −0.85% when squeezed and by +2.43% when stretched. Those make no single slope, as where the spin state changes. The squeezed side alone gives a d ln m/d ln V of 0.43 and the stretched side 1.22, and neither counts as a result.", "The remaining notes are on the crystal's structure and ground state.", "The crystal's relaxation moved far from the starting structure.", "The magnetic order is undecided, since a rougher run with opposed spins, which are slight within the atomic spheres, ended near or below parallel spins and wasn't followed up.", "Spin–orbit coupling takes the ground state's density of states at the Fermi level from 0.27 to 0.32 per eV per atom."]}, "run_times": {"this_property": ["r²SCAN+rVV10 relaxation in a fixed cell, 8 runs (18 atoms, 160 k-points, spin-polarised): from 74 s to 2.9 min (both of those: 3 steps) on 16 vCPUs, summing to 18 min."]}}